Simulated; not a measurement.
{"formula": "PtInGe", "space_group": "C2/m", "property": "plasma frequency and Fermi velocity", "method": {"name": "r²SCAN", "program": "The DFT code and BoltzTraP2 26.3.1", "known_error": "In our tests on 28 metals, its plasma frequencies missed the measured ones by 13% in the median and were mostly too high, most of all in the magnets Fe and FeSn, at 1.7 and 2.6 times the measured."}, "notes": ["BoltzTraP2 interpolated the bands from 1403 irreducible k-points. The sums over the Fermi surface are at 300 K, without spin–orbit coupling. The plasma frequency is Drude's, unscreened. All electrons are taken to have one mean free path λ, which isn't calculated. Correlations that make electrons heavier are left out."], "caution": "The crystal's structure or ground state is in some doubt; see the notes after the results.", "values": {"plasma_frequency_eV": 5.53, "rms_fermi_velocity_1e5_m_per_s": 8.32, "resistivity_times_mean_free_path_1e-16_ohm_m2": 14.4, "lowest_plasma_frequency_eV": 4.5, "highest_plasma_frequency_eV": 6.52, "resistivity_times_mean_free_path_along_best_axis_1e-16_ohm_m2": 11.2, "resistivity_times_mean_free_path_along_worst_axis_1e-16_ohm_m2": 20.0}, "structure": {"cell": {"a": 9.277, "b": 3.831, "c": 7.617, "beta": 122.73}, "sites": [["Pt", "4i", 0.1686, 0, 0.2223], ["In", "4i", 0.4081, 0, 0.1154], ["Ge", "4i", 0.1542, 0, 0.549]], "relaxed_in": "r²SCAN", "starting_structure": "a calculated one from the Alexandria database"}, "ground_state": {"method": "r²SCAN", "program": "dft", "energy_above_hull_meV_per_atom": 41, "magnetic_order": "none"}, "notes_on_the_results": {"notes": ["The plasma frequency is 6.52 eV along b, 5.38 along c and 4.50 normal to the bc plane, with a root mean square of 5.53. On their own k-mesh, these sums have 0.32 states per eV and atom at the Fermi level.", "The resistivity times λ is 11.2 × 10⁻¹⁶ Ω m² along b, 14.6 at 6° from c and 20.0 at 6° from the normal to the bc plane, with a harmonic mean of 14.4.", "The remaining notes are on the crystal's structure and ground state.", "Another structure of this formula, one from Alexandria in space group P4/nmm, lies 16 meV per atom below the crystal."]}, "run_times": {"this_property": ["r²SCAN single point with band energies (6 atoms, 400 k-points, bands at 202 k-points): 45 s on 4 vCPUs (Intel Xeon).", "r²SCAN single point with band energies, 4 runs (6 atoms, 400 k-points): from 8 s (bands at 320 k-points) to 32 s (bands at 1,403 k-points) on 16 vCPUs, summing to 77 s.", "BoltzTraP2, band interpolation and Boltzmann transport, 3 runs (6 atoms, 3 bands): from 10 s (202 irreducible k-points) to 16 s (1,403 irreducible k-points) on 4 vCPUs (AMD EPYC), summing to 37 s.", "Together these used 26 vCPU-minutes."]}}